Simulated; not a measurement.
{"formula": "LiAmF4", "space_group": "I4_1/a", "property": "orbital make-up of the electronic states", "method": {"name": "r²SCAN, with Löwdin's projections of the states", "program": "our DFT code", "known_error": "In our tests on 61 crystals, our DFT code and VASP agreed within 0.05 eV on a centre and 1 point on a share nine times in ten, but another choice of orbitals often changes a share by 10 to 60% of itself, and typically moves a centre by 0.1 eV, or by 0.3 for an early metal's d and 0.7 for a metal's p."}, "notes": ["Our DFT code projects the states on free atoms' orbitals, made orthogonal by Löwdin's method, and our own script averages over energy, so counts and shares are approximate.", "A shell's centre is the mean energy of the middle 80% of its filled states, over all its element's atoms, and its marks are the means around their 10% and 90% points. Its count includes its share of the bonds, so a formally empty shell has one too.", "What a shell has below the lowest energy that is counted, as in the 2s bands of N, O and F, is left out, so its count can be short.", "Energies are from the valence-band top, and states are counted down to −12 eV. A shell may have gaps between its marks, so its centre is a mean and needn't be a level. Weight in a distant band can pull a mark far out, and the centre too.", "In reality the 5f states of Am are much changed by spin–orbit coupling and by correlation, which are left out, so their figures are only a rough guide.", "The shares of the highest filled and the lowest empty state are means over any states that are degenerate with them. Those within 0.3 eV can differ, since a flatter band nearby can outweigh that state.", "The rest of the states lies in shells that aren't named, such as most elements' outer s, or in no orbital, as between the atoms. Most metals' empty p shells aren't projected on, so their neighbours' counts and shares take in part of that weight.", "The d shell of Am is wide enough to take in part of the neighbours' states, so its weight in the filled states can be too high.", "The remaining notes are on the crystal's structure and ground state.", "Nearly all the compounds of Am from which the hull is built are copies of like elements' compounds, so a missing competing phase is likelier than usual.", "A partly filled 5f shell has several states in r²SCAN, and a calculation can end in one that is up to 0.1 eV per atom above the lowest, with another gap and another ranking of the magnetic orders. In our tests against measurement, r²SCAN bound trivalent americium too weakly, by about 0.8 eV for each Am atom, and tetravalent by 0.4. So it can make americium divalent where it really isn't.", "The ground state's moments on americium are the spins alone, without the orbital moments that spin–orbit coupling brings. In trivalent americium, the usual kind, the orbital moment cancels the spin, so americium may really have no moment.", "r²SCAN puts the filled 5f levels of americium too high and the empty ones too low, so the real gap may be much wider than r²SCAN's, as it was by 1.5 to 2 eV in our tests of three dioxides.", "With spin–orbit coupling a gap in r²SCAN is usually too narrow, so it needn't be nearer the real one than the gap without.", "r²SCAN can choose the wrong magnetic order, or give one to a crystal that really has none."], "values": {"filled_shells": {"Am 6d": {"electrons_per_atom": 0.9, "centre_eV": -5.57, "lower_mark_eV": -6.1, "upper_mark_eV": -4.6}, "Am 5f": {"electrons_per_atom": 6.2, "centre_eV": -0.35, "lower_mark_eV": -2.1, "upper_mark_eV": 0.0}, "F 2p": {"electrons_per_atom": 5.6, "centre_eV": -4.81, "lower_mark_eV": -5.9, "upper_mark_eV": -3.9}}, "shares_within_0.3_eV_of_the_valence_band_top_percent": {"Am 5f": 95, "F 2p": 4, "the rest": 1}, "shares_within_0.3_eV_of_the_conduction_band_bottom_percent": {"Am 5f": 92, "F 2p": 6, "Am 6d": 1, "the rest": 1}, "shares_of_the_highest_filled_state_percent": {"Am 5f": 94, "F 2p": 5, "the rest": 1}, "shares_of_the_lowest_empty_state_percent": {"Am 5f": 92, "F 2p": 6, "Am 6d": 1, "the rest": 1}}, "structure": {"origin_choice": 2, "cell": {"a": 5.267, "c": 11.291}, "sites": [["Li", "4a", 0, 0.25, 0.125], ["Am", "4b", 0, 0.25, 0.625], ["F", "16f", 0.1622, 0.0191, 0.7916]], "relaxed_in": "r²SCAN", "starting_structure": "a guess, made by putting other elements into another crystal's structure, with its cell estimated from like compounds, by learned potentials and a fit to DFT's volumes"}, "ground_state": {"method": "r²SCAN", "program": "our DFT code", "energy_above_hull_meV_per_atom": 19, "magnetic_order": "antiferromagnetic"}, "notes_on_the_results": {"notes": ["The remaining notes are on the crystal's structure and ground state.", "The crystal's relaxation began in space group C2/c with 12 atoms in the primitive cell, and ended within 0.03 Å of the higher symmetry of space group I4_1/a."]}, "run_times": {"this_property": ["Our DFT code, r²SCAN single point with density of states (12 atoms, 6×6×6 k-mesh, 12×12×12 k-mesh for the density of states, spin-polarised): 3.3 min on 16 vCPUs (Intel Xeon)."]}}